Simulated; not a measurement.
{"series": "Adatoms on Co(0001) under 3% of biaxial compression", "what_changes": "the adatom", "about": "These values are gathered from the members' own records, and the series may have further members that aren't given here. A pair of members is compared in the methods that have both. The methods disagree on it if two put it in opposite orders, each by more than any stated margin, and it's otherwise too close to tell if one is within that margin. Signs are counted likewise. A percentage is null where the mean size is within the margin. Agreement between methods doesn't show that they're right.", "quantities": [{"quantity": "barrier for hopping, in the easiest direction, in eV", "methods_and_checks": ["Plane-wave PAW in the DFT code. Sites and paths were searched on a learned potential that was corrected to each member's first method, and were converged in every semilocal one, while any hybrid's values are single points. A barrier for hopping is the highest saddle on the lowest route that was found from the adatom's lowest site to a copy of it, less that site's energy. On flat faces, mostly of metals, r²SCAN+rVV10's barriers have a median error of 26% against 87 measurements, which misses our mark of 20%. No strained, capped, alloyed or partly covered metal was among them."], "members": [{"member": "Al", "RPBE": 0.035, "r²SCAN+rVV10": 0.14}, {"member": "Ti", "RPBE": 0.16, "r²SCAN+rVV10": 0.084}, {"member": "Co", "RPBE": 0.11, "r²SCAN+rVV10": 0.048}, {"member": "Ni", "RPBE": 0.117, "r²SCAN+rVV10": 0.037}, {"member": "Cu", "RPBE": 0.048, "r²SCAN+rVV10": 0.046}, {"member": "Mo", "RPBE": 0.269, "r²SCAN+rVV10": 0.169}, {"member": "Ru", "RPBE": 0.099, "r²SCAN+rVV10": 0.033}, {"member": "Ag", "RPBE": 0.027, "r²SCAN+rVV10": 0.028}, {"member": "Ta", "RPBE": 0.242, "r²SCAN+rVV10": 0.171}, {"member": "Ir", "RPBE": 0.124, "r²SCAN+rVV10": 0.016}, {"member": "Pt", "RPBE": 0.112, "r²SCAN+rVV10": 0.079}, {"member": "Au", "RPBE": 0.059, "r²SCAN+rVV10": 0.068}], "agreement": {"margin": 0.02, "r²SCAN+rVV10 against RPBE": {"on_each_member's_sign": {"agree": 11, "disagree": 0, "too_close_to_tell": 1}, "on_each_pair's_order": {"agree": 29, "disagree": 11, "too_close_to_tell": 26}, "mean_difference": -0.0403, "mean_absolute_difference_as_percent_of_the_mean_size": 50.9, "mean_absolute_difference_in_changes_between_members_as_percent_of_their_mean_size": 77.0}}}, {"quantity": "adsorption energy, in eV", "methods_and_checks": ["Plane-wave PAW in the DFT code. Sites and paths were searched on a learned potential that was corrected to each member's first method, and were converged in every semilocal one, while any hybrid's values are single points. An adsorption energy is from the clean slab and the free atom, and is negative where the atom binds. Against 26 measured adsorption energies of metal atoms, nearly all on metals, r²SCAN+rVV10's median error is 26% (0.53 eV; always guessing the measured median gives 15%), and it binds too strongly in 21. That misses our mark of 10%."], "members": [{"member": "Al", "RPBE": -3.026, "r²SCAN+rVV10": -3.841}, {"member": "Ti", "RPBE": -4.753, "r²SCAN+rVV10": -4.956}, {"member": "Co", "RPBE": -3.277, "r²SCAN+rVV10": -3.902}, {"member": "Ni", "RPBE": -3.226, "r²SCAN+rVV10": -3.739}, {"member": "Cu", "RPBE": -2.491, "r²SCAN+rVV10": -3.351}, {"member": "Mo", "RPBE": -3.305, "r²SCAN+rVV10": -3.384}, {"member": "Ru", "RPBE": -4.122, "r²SCAN+rVV10": -4.854}, {"member": "Ag", "RPBE": -1.923, "r²SCAN+rVV10": -2.803}, {"member": "Ta", "RPBE": -5.904, "r²SCAN+rVV10": -6.528}, {"member": "Ir", "RPBE": -4.836, "r²SCAN+rVV10": -5.702}, {"member": "Pt", "RPBE": -4.287, "r²SCAN+rVV10": -5.256}, {"member": "Au", "RPBE": -2.509, "r²SCAN+rVV10": -3.533}], "agreement": {"margin": 0.02, "r²SCAN+rVV10 against RPBE": {"on_each_member's_sign": {"agree": 12, "disagree": 0}, "on_each_pair's_order": {"agree": 59, "disagree": 6, "too_close_to_tell": 1}, "mean_difference": -0.682, "mean_absolute_difference_as_percent_of_the_mean_size": 18.8, "mean_absolute_difference_in_changes_between_members_as_percent_of_their_mean_size": 24.4}}}]}